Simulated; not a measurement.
{"material": "amorphous SiO₂/largely crystalline HfO₂ with an oxide layer of 75% Al and 25% Po", "family": "dipole layers between amorphous silica and largely crystalline hafnia", "design": {"dopant": "Po", "codopant": "Al", "share": 75}, "added_cations_1e14_per_cm2": {"Al": 5.44, "Po": 1.81}, "method": "Learned potentials made this structure. NEP89 quenched the two films, and PET-MAD relaxed them, and then, with every mass set to 25 u, melted the middle of the stack at 5000 K, held it at 3200 K for 4.5 ps, cooled it to 1400 K in 9 ps and then to 100 K, and relaxed it. r²SCAN at 500 eV (PAW, Γ point, dipole correction) then relaxed it for up to 12 steps, towards 0.12 eV/Å. Atoms tagged 0 stayed where the potentials put them, and those tagged 2 moved as one body. The undoped stacks' and crystalline oxides' values were calculated beforehand in the DFT code, with the same PAW files. A threshold shift is the vacuum step of a blank, which is the same stack with a layer of HfO₂, less this stack's.", "check_against_measurements": "This method missed its check: for six elements, differences between mean shifts were 0.32 V off, where 0.25 was allowed and predicting no change gives 0.44. That supports a large change's direction, and not its size. The other quantities are unchecked. Measured with Al alone, in other stacks: +40 mV for each 10¹⁴/cm² (Suarez-Segovia et al., IEEE Electron Device Letters), and +0.12 V for 0.56 nm of its oxide (Zheng et al., IEEE Transactions on Electron Devices, 2022). No measured shift was compared for Po.", "limits": "There is no silicon channel, gate metal or fixed charge, and the layer was put at the interface by hand. The potentials have no explicit long-range electrostatics. PET-MAD's energies favour large dipoles more than r²SCAN's do, so it probably exaggerates differences between layers. The slab's free faces can set its gap. The melt's height is fixed by an assumed volume for each oxide, which the added thickness mostly repeats.", "note": "This is one small glass. Its step scatters from glass to glass by 0.6 to 1.2 V, depending on the layer, so only the mean of many is a prediction. A state's shares are as the DFT code divides it among the atoms, and another division would give other shares.", "zero_of_the_shifts": "The blank only adds HfO₂ to HfO₂, which should shift nothing, yet its vacuum step lies 0.26 ± 0.05 V from that of the stack with no layer, for an unknown cause. So the zero of these shifts is unsure by about that much, and those from the blank were mostly more negative than the measured ones.", "threshold_shift_of_all_cells_V": {"mean": -0.368, "standard_error": 0.079, "cells": 126, "mean_from_the_stack_with_no_layer": -0.106}, "r2SCAN": {"vacuum_step_hafnia_less_silica_eV": -0.985, "slab_gap_eV": 2.966, "highest_filled_state_shares": {"Si": 0.0, "O": 0.94, "Hf": 0.05, "Al": 0.0, "Po": 0.0}, "lowest_empty_state_shares": {"Si": 0.0, "O": 0.46, "Hf": 0.04, "Al": 0.02, "Po": 0.48}, "threshold_shift_V": -0.543, "largest_force_left_eV_per_angstrom": 0.232, "dopants": {"Al": {"effective_coordination_number": 3.87, "oxygen_bond_angstrom": 1.782, "share_of_its_oxygens_on_Si": 0.3, "share_of_its_oxygens_on_Hf": 0.45}, "Po": {"effective_coordination_number": 3.13, "oxygen_bond_angstrom": 2.024, "share_of_its_oxygens_on_Si": 0.14, "share_of_its_oxygens_on_Hf": 0.29}}, "Si_O_Si_bridges": 44, "oxygens_on_one_Si": 8, "O_O_bonds": 0}, "structure_from_the_learned_potentials": {"cell_angstrom": [10.5, 10.5, 29.0], "elements": "Si O O O O O O O O O Si O Si O O Si Si Si O O O O Si O O O O O Si O O Si O O O Si Si O O O O O O O O Si O Si O O Si Si Si O Si Si Si Si O O Si O O Si O O O Si O O Si O O O Hf Hf Hf O O Hf Hf O O O O Hf O O O Hf O O Hf O O O Hf O O Hf Hf Hf O Hf O O O O Hf O Hf O O O Hf Hf O O O O Hf O Hf O Hf O O O O Hf O O O O O O O Hf O O O O Hf Hf O Al Al O O O O Al O Al Po O O O Al O O O O Po Al", "tags": "101111111000101100001001001001001111110001001000101111111000110011000111211211111111222211121212121221211221222221112122212122121222112111211222111111111111111111111", "positions_angstrom": [[6.357, 4.649, 11.93], [1.604, 3.578, 8.731], [9.019, 1.59, 9.818], [3.249, 3.127, 10.901], [7.88, 4.995, 11.426], [8.06, 9.712, 10.003], [4.057, 1.715, 13.053], [5.374, 5.16, 10.767], [5.52, 9.145, 10.55], [5.848, 6.997, 9.094], [1.526, 3.075, 7.198], [8.261, 9.441, 5.466], [10.31, 1.516, 10.796], [1.726, 1.472, 7.132], [9.844, 6.715, 11.918], [0.356, 7.99, 11.79], [8.939, 3.014, 6.113], [4.393, 4.19, 7.14], [9.164, 0.213, 7.59], [5.529, 4.785, 6.081], [4.699, 1.09, 10.52], [5.599, 0.946, 6.295], [9.341, 0.075, 5.972], [10.267, 9.059, 12.83], [7.541, 5.536, 7.651], [2.897, 3.779, 6.534], [0.476, 5.266, 16.316], [0.413, 10.182, 5.71], [8.28, 0.438, 8.91], [1.786, 7.448, 12.289], [4.138, 5.215, 8.372], [7.196, 8.347, 6.099], [1.726, 5.184, 10.917], [7.422, 7.726, 11.696], [0.848, 0.556, 10.01], [10.156, 0.006, 13.555], [1.46, 9.633, 9.573], [6.02, 6.186, 16.236], [1.435, 9.415, 7.95], [3.192, 10.084, 6.062], [8.231, 4.339, 5.409], [9.984, 1.045, 12.314], [5.116, 2.912, 7.836], [6.744, 0.899, 8.625], [8.579, 6.742, 9.64], [7.1, 5.345, 6.091], [7.702, 2.66, 7.136], [7.386, 6.855, 8.595], [2.933, 9.608, 10.227], [7.171, 6.848, 5.411], [1.818, 3.671, 10.349], [4.704, 6.041, 9.632], [4.459, 2.261, 11.596], [0.532, 2.938, 10.986], [4.434, 10.126, 9.905], [8.397, 6.517, 11.219], [7.005, 9.237, 11.189], [1.708, 10.411, 6.694], [7.702, 8.119, 7.628], [9.097, 1.572, 5.321], [3.392, 5.188, 14.294], [3.61, 5.765, 12.815], [4.488, 10.1, 8.291], [6.295, 1.896, 7.433], [0.526, 8.499, 10.27], [0.854, 0.315, 14.57], [5.653, 8.899, 6.116], [4.717, 10.113, 6.682], [10.487, 3.394, 6.624], [4.669, 4.107, 14.707], [2.676, 6.298, 11.593], [3.548, 6.885, 10.368], [4.614, 5.908, 23.679], [7.568, 4.006, 15.518], [4.959, 9.48, 18.336], [6.053, 9.411, 22.152], [2.158, 3.845, 16.377], [1.018, 0.593, 17.976], [2.904, 9.285, 16.264], [7.639, 0.693, 19.496], [2.494, 7.617, 19.568], [3.497, 2.617, 19.746], [4.081, 7.585, 18.048], [3.941, 4.083, 17.475], [2.173, 5.91, 23.628], [0.803, 2.41, 22.147], [9.865, 9.409, 23.679], [4.938, 0.66, 21.861], [6.34, 4.025, 18.12], [4.952, 2.408, 18.434], [8.66, 1.524, 17.338], [10.187, 7.66, 21.864], [7.736, 7.906, 19.601], [4.94, 7.659, 21.865], [6.174, 0.699, 18.072], [10.189, 4.16, 21.863], [2.01, 0.543, 16.192], [2.173, 2.41, 23.62], [6.231, 9.445, 20.026], [8.719, 4.158, 23.256], [6.056, 2.409, 22.157], [7.753, 4.194, 19.503], [9.865, 5.909, 23.678], [0.049, 5.79, 18.352], [6.657, 8.114, 17.902], [4.939, 4.158, 21.864], [2.214, 0.657, 21.665], [8.801, 2.331, 19.746], [0.804, 5.91, 22.153], [2.173, 9.413, 23.625], [3.466, 4.157, 23.253], [7.424, 2.412, 23.635], [7.467, 4.155, 21.672], [6.387, 1.417, 14.836], [5.049, 5.752, 18.201], [10.4, 2.402, 18.367], [7.466, 0.665, 21.672], [6.256, 2.409, 20.042], [7.466, 7.659, 21.671], [4.614, 9.409, 23.676], [3.467, 0.658, 23.25], [6.303, 5.948, 19.877], [6.053, 5.908, 22.154], [5.869, 3.087, 11.948], [3.468, 7.658, 23.254], [7.423, 9.413, 23.625], [3.634, 9.37, 19.801], [2.216, 4.161, 21.666], [0.918, 7.769, 15.137], [8.718, 7.659, 23.255], [9.867, 2.408, 23.676], [10.187, 0.659, 21.861], [3.37, 2.024, 15.766], [1.404, 4.111, 18.407], [4.614, 2.407, 23.679], [1.192, 9.3, 20.057], [8.764, 9.551, 19.395], [2.269, 0.503, 19.592], [7.424, 5.91, 23.627], [0.978, 2.188, 20.06], [0.766, 2.476, 16.404], [2.216, 7.659, 21.67], [0.804, 9.41, 22.151], [8.719, 0.659, 23.255], [8.754, 0.066, 14.431], [2.336, 7.634, 16.255], [6.235, 4.976, 15.003], [1.02, 6.045, 20.077], [8.836, 6.235, 19.357], [1.456, 7.264, 17.81], [6.922, 10.182, 12.469], [4.668, 2.246, 14.568], [3.69, 0.684, 18.037], [7.031, 7.656, 16.239], [10.054, 6.381, 14.893], [3.523, 5.656, 19.611], [8.757, 7.089, 16.277], [9.314, 4.151, 18.148], [6.999, 10.221, 14.183], [2.106, 4.24, 14.398], [3.233, 6.225, 15.544], [6.572, 8.924, 15.196], [6.376, 5.41, 13.342], [8.407, 2.176, 15.449], [2.567, 4.152, 19.847]]}, "structure_after_r2SCAN": {"cell_angstrom": [10.5, 10.5, 29.0], "elements": "Si O O O O O O O O O Si O Si O O Si Si Si O O O O Si O O O O O Si O O Si O O O Si Si O O O O O O O O Si O Si O O Si Si Si O Si Si Si Si O O Si O O Si O O O Si O O Si O O O Hf Hf Hf O O Hf Hf O O O O Hf O O O Hf O O Hf O O O Hf O O Hf Hf Hf O Hf O O O O Hf O Hf O O O Hf Hf O O O O Hf O Hf O Hf O O O O Hf O O O O O O O Hf O O O O Hf Hf O Al Al O O O O Al O Al Po O O O Al O O O O Po Al", "tags": "101111111000101100001001001001001111110001001000101111111000110011000111211211111111222211121212121221211221222221112122212122121222112111211222111111111111111111111", "positions_angstrom": [[6.259, 4.566, 11.957], [1.604, 3.578, 8.731], [9.006, 1.589, 9.817], [3.238, 3.123, 10.872], [7.819, 4.939, 11.571], [8.052, 9.68, 9.975], [3.874, 1.569, 12.971], [5.418, 5.047, 10.684], [5.495, 9.09, 10.509], [5.848, 6.997, 9.094], [1.526, 3.075, 7.198], [8.261, 9.441, 5.466], [10.26, 1.442, 10.834], [1.726, 1.472, 7.132], [9.806, 6.582, 11.925], [0.312, 7.86, 11.729], [8.939, 3.014, 6.113], [4.393, 4.19, 7.14], [9.164, 0.213, 7.59], [5.529, 4.785, 6.081], [4.657, 1.049, 10.487], [5.599, 0.946, 6.295], [9.341, 0.075, 5.972], [10.098, 8.999, 12.585], [7.541, 5.536, 7.651], [2.897, 3.779, 6.534], [-0.172, 4.879, 16.094], [0.413, 10.182, 5.71], [8.28, 0.438, 8.91], [1.743, 7.39, 12.298], [4.138, 5.215, 8.372], [7.196, 8.347, 6.099], [1.647, 5.15, 10.883], [7.395, 7.677, 11.671], [0.737, 0.373, 10.117], [9.971, -0.151, 13.451], [1.427, 9.52, 9.58], [5.538, 5.914, 16.19], [1.435, 9.415, 7.95], [3.192, 10.084, 6.062], [8.231, 4.339, 5.409], [9.813, 1.04, 12.344], [5.116, 2.912, 7.836], [6.744, 0.899, 8.625], [8.548, 6.644, 9.66], [7.1, 5.345, 6.091], [7.702, 2.66, 7.136], [7.386, 6.855, 8.595], [2.909, 9.538, 10.212], [7.171, 6.848, 5.411], [1.79, 3.631, 10.344], [4.719, 6.013, 9.638], [4.382, 2.187, 11.583], [0.562, 2.823, 10.996], [4.401, 10.078, 9.893], [8.345, 6.434, 11.235], [6.979, 9.189, 11.137], [1.708, 10.411, 6.694], [7.702, 8.119, 7.628], [9.097, 1.572, 5.321], [3.066, 4.836, 14.275], [3.404, 5.535, 12.871], [4.488, 10.1, 8.291], [6.295, 1.896, 7.433], [0.559, 8.286, 10.186], [0.718, 0.028, 14.426], [5.653, 8.899, 6.116], [4.717, 10.113, 6.682], [10.487, 3.394, 6.624], [4.387, 3.819, 14.68], [2.612, 6.21, 11.623], [3.585, 6.792, 10.475], [3.826, 5.517, 23.538], [7.335, 3.862, 15.35], [4.22, 9.094, 18.182], [5.265, 9.02, 22.012], [1.516, 3.607, 16.249], [0.388, 0.244, 17.792], [2.465, 8.91, 16.249], [6.866, 0.311, 19.415], [1.772, 7.204, 19.447], [2.768, 2.266, 19.57], [3.418, 7.172, 17.939], [3.231, 3.752, 17.368], [1.385, 5.519, 23.487], [0.015, 2.019, 22.006], [9.077, 9.019, 23.538], [4.15, 0.27, 21.72], [5.661, 3.617, 17.909], [4.223, 2.028, 18.254], [8.131, 1.256, 17.004], [9.399, 7.269, 21.724], [6.997, 7.566, 19.484], [4.152, 7.268, 21.725], [5.479, 0.32, 17.921], [9.401, 3.77, 21.722], [1.646, 0.234, 16.158], [1.385, 2.019, 23.48], [5.46, 9.056, 19.905], [7.931, 3.767, 23.115], [5.268, 2.019, 22.016], [7.025, 3.803, 19.337], [9.077, 5.518, 23.538], [-0.715, 5.47, 18.175], [6.01, 7.904, 17.752], [4.151, 3.768, 21.724], [1.426, 0.266, 21.524], [8.058, 1.926, 19.516], [0.016, 5.52, 22.012], [1.385, 9.022, 23.485], [2.678, 3.766, 23.112], [6.636, 2.021, 23.494], [6.679, 3.764, 21.531], [6.141, 1.157, 14.744], [4.34, 5.361, 18.067], [9.737, 2.04, 18.193], [6.678, 0.274, 21.531], [5.504, 2.039, 19.89], [6.678, 7.268, 21.53], [3.826, 9.018, 23.536], [2.679, 0.267, 23.11], [5.56, 5.538, 19.717], [5.265, 5.517, 22.014], [5.781, 3.001, 11.99], [2.68, 7.267, 23.113], [6.635, 9.022, 23.485], [2.876, 8.958, 19.645], [1.428, 3.77, 21.526], [0.427, 7.402, 14.983], [7.93, 7.268, 23.114], [9.079, 2.017, 23.535], [9.399, 0.268, 21.72], [3.136, 1.631, 15.768], [0.679, 3.772, 18.27], [3.826, 2.016, 23.538], [0.424, 8.911, 19.906], [8.028, 9.199, 19.325], [1.506, 0.084, 19.477], [6.636, 5.52, 23.487], [0.225, 1.798, 19.92], [0.263, 2.12, 16.212], [1.428, 7.268, 21.53], [0.016, 9.019, 22.01], [7.931, 0.268, 23.114], [8.599, -0.159, 14.366], [1.801, 7.28, 16.179], [5.904, 4.742, 14.965], [0.222, 5.697, 19.92], [8.068, 5.884, 19.182], [0.806, 6.873, 17.648], [6.858, 10.137, 12.402], [4.39, 1.95, 14.556], [2.982, 0.306, 17.971], [6.568, 7.375, 16.178], [9.454, 6.137, 14.799], [2.785, 5.278, 19.499], [8.305, 6.759, 16.349], [8.632, 3.795, 18.019], [6.839, 9.978, 14.113], [1.811, 3.839, 14.266], [2.708, 5.831, 15.536], [6.404, 8.576, 14.97], [6.123, 5.33, 13.358], [8.116, 2.003, 15.197], [1.829, 3.77, 19.713]]}, "run_times": ["melt and quench of 2 cells with the learned potential PET-MAD, 64 runs (165 atoms): 3,810 to 7,407 s each on 4 vCPUs (AMD EPYC).", "r²SCAN relaxation, 127 runs (165 atoms): 298 to 1,766 s each on 16 vCPUs (AMD EPYC, Intel Xeon).", "HSE06 single point, 4 runs (165 atoms): 636 to 881 s each on 16 vCPUs (AMD EPYC, Intel Xeon)."]}